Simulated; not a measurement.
{"material": "amorphous Al₀.₉Nb₀.₁O₁.₆ on monolayer MoS₂", "family": "amorphous insulators on monolayer channels", "design": {"channel": "MoS2", "host": "Al", "guest": "Nb", "share": 0.1, "nitrogen": 0}, "what": "one cell of amorphous Al₀.₉Nb₀.₁O₁.₆", "formula": "Al41Nb5O74", "method": "Quenched from the melt with the learned potential PET-MAD, which also gave the vibrations, and relaxed with its cell in r²SCAN (our DFT code). The gap with vibrations is from one snapshot, so its difference from the gap at rest is noisy. A gap is at Γ. It passes over one filled level for every 20 anions, and up to as many empty ones that are spread over fewer than ten atoms. Our DFT code is version 0.2.0, and VASP is version 6.6.1, in our patched build r10. PET-MAD gives forces in two ways, as the gradient of its energy and by a quicker direct prediction, which needn't agree with it. This cell was quenched with the gradient, and the glasses in the method's own check against measurements with the direct forces. The optical permittivity is from r²SCAN in VASP.", "check_against_measurements": {"summary": "This method failed its check, against 20 barriers for holes by photoemission on MoS₂ and WS₂ of one or more layers. A change of insulator was 1.31 eV off (root mean square), where 0.5 was allowed and predicting no change gives 1.28. The values were 1.0 eV off, and the worst, one each of TiO₂ and ZnO, 2.5 eV. Three changes of channel on silica were 0.95 eV off, against 0.57. Six conduction edges by internal photoemission were from 0.4 eV too low to 1.4 eV too high. These figures are from before hydrogen was tethered to the anions in the melt. The channel's gap, which the barrier for electrons subtracts, is unchecked, as are the density, the permittivity and the bonds.", "properties": {}}, "caveats": ["By our own rule, a cell is partly crystallised if its cations' strongest Bragg peak is over half a perfect crystal's. Glassy ones have 0.15 to 0.4 of it, and some lie between.", "The hybrid's gaps of these glasses can miss those of real films by about 2 eV either way. Silica's is 9.9 eV against a measured 8.9 (Afanas'ev and Stesmans, 2000)."], "quench_ps": 13.8, "partly_crystallised": false, "density_g_cm3": 3.105, "optical_permittivity_zz": 2.787, "gap_ev": {"r2scan": 4.505, "hse06": 5.69, "dielectric_dependent_pbe0": 7.554, "dielectric_dependent_pbe0_with_vibrations": 7.32}, "cations": {"Al": {"anions_around": 4.439, "median_bond_angstrom": 1.803}, "Nb": {"anions_around": 5.0, "median_bond_angstrom": 1.877}}, "largest_force_left_ev_angstrom": 0.027, "structure_from_learned_potential": {"lattice_angstrom": [[11.399, 0.0, 0.0], [0.0, 11.399, 0.0], [0.0, 0.0, 11.399]], "sites_fractional": [["O", 0.4041, 0.5129, 0.4701], ["O", 0.7643, 0.78, 0.2738], ["O", 0.3679, 0.8959, 0.037], ["O", 0.4771, 0.0454, 0.8315], ["O", 0.2633, 0.205, 0.8187], ["O", 0.1188, 0.8987, 0.0876], ["O", 0.1028, 0.1108, 0.438], ["Al", 0.8255, 0.114, 0.2024], ["O", 0.7355, 0.1601, 0.5136], ["O", 0.5998, 0.4592, 0.5577], ["O", 0.4674, 0.9581, 0.2408], ["O", 0.3368, 0.6576, 0.0325], ["O", 0.3359, 0.115, 0.9976], ["O", 0.4602, 0.2868, 0.4909], ["Al", 0.505, 0.8706, 0.5311], ["O", 0.3732, 0.8441, 0.4358], ["Al", 0.5801, 0.0606, 0.2482], ["Al", 0.3916, 0.0343, 0.1175], ["O", 0.8187, 0.5005, 0.6645], ["Nb", 0.9165, 0.4238, 0.0193], ["O", 0.5746, 0.1953, 0.6756], ["Al", 0.6381, 0.7261, 0.35], ["Al", 0.5528, 0.5291, 0.4135], ["Al", 0.3759, 0.6767, 0.4485], ["Al", 0.6019, 0.2531, 0.0312], ["Nb", 0.2086, 0.3491, 0.7378], ["Al", 0.0985, 0.2577, 0.4825], ["O", 0.2639, 0.0239, 0.2171], ["O", 0.8784, 0.7609, 0.0384], ["Al", 0.4818, 0.4393, 0.8471], ["Al", 0.17, 0.8512, 0.7564], ["Al", 0.8615, 0.6891, 0.1926], ["O", 0.0435, 0.8632, 0.8471], ["O", 0.8207, 0.2721, 0.7067], ["Nb", 0.7383, 0.7794, 0.9239], ["Nb", 0.2188, 0.3467, 0.2347], ["Al", 0.7401, 0.0651, 0.9118], ["O", 0.1229, 0.9031, 0.6217], ["O", 0.6803, 0.3722, 0.0979], ["O", 0.4733, 0.7795, 0.8688], ["Al", 0.745, 0.5042, 0.5268], ["O", 0.0973, 0.1026, 0.9923], ["Al", 0.9444, 0.1282, 0.0088], ["O", 0.7976, 0.4115, 0.4161], ["O", 0.6319, 0.8588, 0.432], ["Al", 0.4931, 0.3015, 0.3395], ["O", 0.2183, 0.4692, 0.1318], ["O", 0.0493, 0.3652, 0.7547], ["O", 0.0494, 0.4978, 0.9838], ["Al", 0.8219, 0.2613, 0.4335], ["Al", 0.6666, 0.5306, 0.0526], ["O", 0.2527, 0.4884, 0.8653], ["Al", 0.2018, 0.5576, 0.0013], ["Al", 0.7308, 0.5308, 0.7895], ["O", 0.1166, 0.8719, 0.3832], ["O", 0.1593, 0.3775, 0.3949], ["O", 0.9114, 0.4076, 0.1777], ["O", 0.7262, 0.0145, 0.2649], ["Al", 0.4118, 0.1831, 0.8759], ["O", 0.7251, 0.0453, 0.7443], ["O", 0.246, 0.7261, 0.7487], ["Al", 0.5708, 0.0279, 0.703], ["Al", 0.252, 0.7887, 0.0781], ["O", 0.5651, 0.1667, 0.3538], ["O", 0.8019, 0.2409, 0.2832], ["O", 0.6645, 0.6698, 0.7933], ["O", 0.4778, 0.3039, 0.9397], ["Al", 0.9247, 0.9408, 0.7784], ["Al", 0.2943, 0.5878, 0.75], ["O", 0.7588, 0.5647, 0.1817], ["O", 0.2611, 0.7764, 0.2342], ["O", 0.9491, 0.2632, 0.5252], ["O", 0.9672, 0.0725, 0.1652], ["O", 0.9352, 0.276, 0.9633], ["Al", 0.8196, 0.1265, 0.6444], ["O", 0.6792, 0.9241, 0.9515], ["O", 0.4482, 0.5802, 0.766], ["Al", 0.479, 0.668, 0.9799], ["O", 0.8936, 0.0383, 0.8931], ["Al", 0.4524, 0.4107, 0.5838], ["O", 0.2094, 0.6387, 0.4232], ["O", 0.6672, 0.2016, 0.8988], ["Al", 0.1322, 0.7318, 0.3165], ["O", 0.6304, 0.6937, 0.0352], ["O", 0.1367, 0.7012, 0.005], ["O", 0.7881, 0.5238, 0.9374], ["Nb", 0.0457, 0.9679, 0.4931], ["O", 0.5925, 0.4166, 0.3109], ["Al", 0.6747, 0.2728, 0.7625], ["O", 0.2371, 0.4986, 0.6346], ["O", 0.8319, 0.8188, 0.798], ["Al", 0.9367, 0.3866, 0.644], ["O", 0.1437, 0.2182, 0.1858], ["Al", 0.7578, 0.405, 0.2483], ["O", 0.1962, 0.27, 0.599], ["O", 0.0025, 0.6878, 0.2499], ["O", 0.5585, 0.8714, 0.6851], ["O", 0.4991, 0.661, 0.3371], ["O", 0.4695, 0.7142, 0.5744], ["O", 0.6298, 0.4161, 0.7917], ["O", 0.9389, 0.0276, 0.6494], ["Al", 0.4042, 0.9151, 0.8861], ["Al", 0.3292, 0.9033, 0.3007], ["Al", 0.1228, 0.0517, 0.1465], ["Al", 0.7651, 0.9065, 0.3659], ["O", 0.6924, 0.6146, 0.4373], ["Al", 0.0293, 0.8089, 0.9969], ["O", 0.8907, 0.9416, 0.4383], ["O", 0.5273, 0.5199, 0.9764], ["Al", 0.1544, 0.5116, 0.4999], ["O", 0.5116, 0.0284, 0.5517], ["O", 0.5371, 0.1317, 0.1149], ["O", 0.2601, 0.9547, 0.8311], ["Al", 0.5657, 0.1682, 0.5166], ["Al", 0.5235, 0.7208, 0.7259], ["O", 0.4012, 0.3656, 0.7253], ["O", 0.7826, 0.125, 0.0579], ["Al", 0.2145, 0.0841, 0.9054], ["O", 0.0165, 0.4805, 0.5487], ["O", 0.3731, 0.3013, 0.2476]]}, "structure_after_r2scan": {"lattice_angstrom": [[11.262, -0.191, -0.038], [-0.191, 11.514, 0.139], [-0.038, 0.139, 11.367]], "sites_fractional": [["O", 0.4014, 0.5087, 0.4705], ["O", 0.7614, 0.7835, 0.2708], ["O", 0.3705, 0.893, 0.0397], ["O", 0.4809, 0.0419, 0.8281], ["O", 0.2667, 0.2009, 0.8153], ["O", 0.1192, 0.9017, 0.0879], ["O", 0.1103, 0.1102, 0.4462], ["Al", 0.827, 0.1181, 0.202], ["O", 0.7339, 0.1619, 0.5124], ["O", 0.6002, 0.4537, 0.5533], ["O", 0.4665, 0.9569, 0.2454], ["O", 0.3337, 0.6554, 0.0257], ["O", 0.3403, 0.1061, 0.9933], ["O", 0.4555, 0.2823, 0.4858], ["Al", 0.506, 0.8697, 0.5307], ["O", 0.3747, 0.8392, 0.4377], ["Al", 0.58, 0.0616, 0.2514], ["Al", 0.3937, 0.0301, 0.118], ["O", 0.8212, 0.5038, 0.663], ["Nb", 0.9118, 0.4264, 0.021], ["O", 0.5698, 0.197, 0.6725], ["Al", 0.6371, 0.7268, 0.3519], ["Al", 0.5511, 0.5262, 0.4091], ["Al", 0.3756, 0.6734, 0.451], ["Al", 0.6111, 0.2485, 0.0293], ["Nb", 0.2091, 0.349, 0.7432], ["Al", 0.1018, 0.2554, 0.4856], ["O", 0.265, 0.0239, 0.2174], ["O", 0.8739, 0.7647, 0.0398], ["Al", 0.485, 0.4342, 0.8517], ["Al", 0.166, 0.8461, 0.7625], ["Al", 0.8573, 0.6923, 0.1932], ["O", 0.0393, 0.8668, 0.8507], ["O", 0.82, 0.277, 0.702], ["Nb", 0.7313, 0.7854, 0.9254], ["Nb", 0.2135, 0.3477, 0.2332], ["Al", 0.7406, 0.0682, 0.9089], ["O", 0.1194, 0.8939, 0.6246], ["O", 0.6894, 0.37, 0.0957], ["O", 0.4814, 0.7861, 0.8692], ["Al", 0.7478, 0.503, 0.5237], ["O", 0.1006, 0.1074, 0.9917], ["Al", 0.9472, 0.1328, 0.0087], ["O", 0.799, 0.4111, 0.4146], ["O", 0.6344, 0.8548, 0.4347], ["Al", 0.4907, 0.3007, 0.3336], ["O", 0.206, 0.4693, 0.1287], ["O", 0.0484, 0.3591, 0.7552], ["O", 0.0403, 0.5071, 0.9718], ["Al", 0.8239, 0.2627, 0.4309], ["Al", 0.665, 0.5286, 0.0524], ["O", 0.2461, 0.4825, 0.8676], ["Al", 0.1939, 0.5607, 0.9987], ["Al", 0.7336, 0.5353, 0.7873], ["O", 0.1285, 0.8747, 0.3838], ["O", 0.1593, 0.3771, 0.3947], ["O", 0.9178, 0.4163, 0.1808], ["O", 0.7268, 0.0183, 0.2702], ["Al", 0.4168, 0.1763, 0.8715], ["O", 0.7275, 0.0511, 0.7415], ["O", 0.238, 0.7214, 0.762], ["Al", 0.573, 0.0276, 0.6992], ["Al", 0.2553, 0.7841, 0.079], ["O", 0.5637, 0.1698, 0.3506], ["O", 0.8065, 0.2436, 0.2807], ["O", 0.6653, 0.6698, 0.7891], ["O", 0.4825, 0.2961, 0.937], ["Al", 0.9236, 0.9477, 0.7801], ["Al", 0.2909, 0.5877, 0.7554], ["O", 0.7577, 0.565, 0.181], ["O", 0.2609, 0.7749, 0.2349], ["O", 0.9499, 0.2575, 0.526], ["O", 0.9662, 0.0714, 0.1644], ["O", 0.9369, 0.2808, 0.9697], ["Al", 0.8269, 0.1331, 0.6405], ["O", 0.6782, 0.9284, 0.9555], ["O", 0.4449, 0.5891, 0.7952], ["Al", 0.4729, 0.653, 0.9599], ["O", 0.8953, 0.0449, 0.8928], ["Al", 0.4511, 0.4021, 0.5787], ["O", 0.2096, 0.6382, 0.4252], ["O", 0.6707, 0.203, 0.8936], ["Al", 0.1313, 0.7331, 0.32], ["O", 0.6269, 0.6861, 0.0269], ["O", 0.1313, 0.7034, 0.0121], ["O", 0.7861, 0.5245, 0.9366], ["Nb", 0.0515, 0.9645, 0.4942], ["O", 0.5915, 0.4182, 0.3065], ["Al", 0.6728, 0.2767, 0.7571], ["O", 0.2349, 0.5025, 0.6389], ["O", 0.825, 0.8273, 0.7981], ["Al", 0.9362, 0.3874, 0.6454], ["O", 0.1415, 0.2157, 0.1885], ["Al", 0.7618, 0.4078, 0.2478], ["O", 0.2013, 0.2781, 0.6001], ["O", 0.9974, 0.6921, 0.2561], ["O", 0.5643, 0.8724, 0.681], ["O", 0.4968, 0.6599, 0.3392], ["O", 0.4656, 0.7095, 0.5815], ["O", 0.631, 0.4178, 0.7901], ["O", 0.9438, 0.0334, 0.6494], ["Al", 0.4061, 0.9139, 0.8892], ["Al", 0.3233, 0.9026, 0.305], ["Al", 0.1237, 0.051, 0.1457], ["Al", 0.7673, 0.9058, 0.3648], ["O", 0.6942, 0.6131, 0.4337], ["Al", 0.0276, 0.8116, 0.0011], ["O", 0.8963, 0.9351, 0.4389], ["O", 0.5224, 0.5073, 0.9856], ["Al", 0.1567, 0.5075, 0.4997], ["O", 0.5117, 0.027, 0.5481], ["O", 0.5392, 0.1299, 0.1151], ["O", 0.2604, 0.9511, 0.8319], ["Al", 0.5636, 0.1688, 0.5134], ["Al", 0.5265, 0.7252, 0.728], ["O", 0.4028, 0.3751, 0.7248], ["O", 0.7802, 0.1282, 0.0573], ["Al", 0.2146, 0.0783, 0.9035], ["O", 0.0152, 0.478, 0.5455], ["O", 0.3698, 0.3079, 0.2418]]}, "run_times": ["r²SCAN and HSE06 on the channel in our DFT code, 2 runs (3 to 12 atoms): 8 to 30 s each on 16 vCPUs (AMD EPYC, Intel Xeon).", "melt and quench of the film with PET-MAD, 16 runs (142 atoms): 1,192 to 1,710 s each on 4 vCPUs (Intel Xeon).", "relaxation of the sheet on the film with PET-MAD and D3, 16 runs (178 atoms): 500 to 867 s each on 4 vCPUs (AMD EPYC).", "r²SCAN+rVV10 relaxation of the stack in our DFT code, 16 runs (178 atoms): 46 to 135 s each on 16 vCPUs (AMD EPYC, Intel Xeon).", "melt, quench and vibrations of the glass with PET-MAD, on its energy's gradient, 6 runs (120 atoms): 4,209 to 6,207 s each on 4 vCPUs (AMD EPYC).", "r²SCAN relaxation of the glass in our DFT code, 6 runs (120 atoms): 85 to 287 s each on 16 vCPUs (AMD EPYC, Intel Xeon).", "levels of the glass in our DFT code, once with HSE06 and twice with dielectric-dependent PBE0, 6 runs (120 atoms): 135 to 245 s each on 16 vCPUs (AMD EPYC)."]}